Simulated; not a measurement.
{"material": "amorphous SiO₂/largely crystalline HfO₂ with an oxide layer of Pm", "family": "dipole layers between amorphous silica and largely crystalline hafnia", "design": {"dopant": "Pm", "codopant": null, "share": 50}, "added_cations_1e14_per_cm2": {"Pm": 7.26}, "method": "Learned potentials made this structure. NEP89 quenched the two films, and PET-MAD relaxed them, and then, with every mass set to 25 u, melted the middle of the stack at 5000 K, held it at 3200 K for 4.5 ps, cooled it to 1400 K in 9 ps and then to 100 K, and relaxed it. r²SCAN in our DFT code at 500 eV (PAW, Γ point, dipole correction) then relaxed it for up to 12 steps, towards 0.12 eV/Å. Atoms tagged 0 stayed where the potentials put them, and those tagged 2 moved as one body. The undoped stacks' and crystalline oxides' values were calculated beforehand in our DFT code, with the same PAW files. A threshold shift is the vacuum step of a blank, which is the same stack with a layer of HfO₂, less this stack's. The learned potential is poor for open 4f shells, so it melted La in place of Pm, and only the DFT relaxation tells the two apart. There Pm is trivalent, with its 4f electrons held in the core, so their levels are left out of the gap.", "check_against_measurements": "This method missed its check: for six elements, differences between mean shifts were 0.32 V off, where 0.25 was allowed and predicting no change gives 0.44. That supports a large change's direction, and not its size. The other quantities are unchecked. No measured shift was compared for Pm.", "limits": "There is no silicon channel, gate metal or fixed charge, and the layer was put at the interface by hand. The potentials have no explicit long-range electrostatics. PET-MAD's energies favour large dipoles more than r²SCAN's do, so it probably exaggerates differences between layers. The slab's free faces can set its gap. The melt's height is fixed by an assumed volume for each oxide, which the added thickness mostly repeats.", "note": "This is one small glass. Its step scatters from glass to glass by 0.6 to 1.2 V, depending on the layer, so only the mean of many is a prediction. A state's shares are as our DFT code divides it among the atoms, and another division would give other shares.", "caution": "Some of these results are doubtful; see the notes after them.", "zero_of_the_shifts": "The blank only adds HfO₂ to HfO₂, which should shift nothing, yet its vacuum step lies 0.26 ± 0.05 V from that of the stack with no layer, for an unknown cause. So the zero of these shifts is unsure by about that much, and those from the blank were mostly more negative than the measured ones.", "threshold_shift_of_all_cells_V": {"mean": -0.532, "standard_error": 0.08, "cells": 127, "mean_from_the_stack_with_no_layer": -0.267}, "r2SCAN": {"vacuum_step_hafnia_less_silica_eV": -1.598, "slab_gap_eV": 3.088, "highest_filled_state_shares": {"O": 0.95, "Si": 0.05, "Hf": 0.0, "Pm": 0.01}, "lowest_empty_state_shares": {"O": 0.44, "Si": 0.0, "Hf": 0.56, "Pm": 0.0}, "threshold_shift_V": -0.092, "largest_force_left_eV_per_angstrom": 0.118, "dopants": {"Pm": {"effective_coordination_number": 5.69, "oxygen_bond_angstrom": 2.398, "share_of_its_oxygens_on_Si": 0.6, "share_of_its_oxygens_on_Hf": 0.55}}, "Si_O_Si_bridges": 40, "oxygens_on_one_Si": 17, "O_O_bonds": 0}, "structure_from_the_learned_potentials": {"cell_angstrom": [10.5, 10.5, 29.0], "elements": "O O O O O O O O O Si O O Si Si O Si Si Si O O O O O O O Si O O O O O Si O O O O O O O O O O Si Si Si O Si O O O Si O O O Si Si O O Si Si Si O Si O Si Si O O Si O Si Si O Hf O O O O O O O Hf Hf O O O Hf Hf O Hf O O O Hf Hf O Hf O O O Hf O O O O O O Hf O O O O Hf O O Hf O Hf Hf O O O O Hf O Hf O O O O O Hf O Hf Hf O Hf Hf O Hf O Hf O O O Pm O O O O Pm Pm O Pm O Pm Pm O Pm O O O O Pm", "tags": "10010001001010111010110111011000110111100011001000000010111011111011000022212112122111212112221111111212121121222111112212211211122222122122212211111111111111111111", "positions_angstrom": [[2.92, 2.547, 10.261], [7.977, 2.748, 6.747], [0.426, 9.484, 7.329], [1.455, 7.344, 11.608], [2.584, 2.646, 5.62], [4.185, 0.449, 6.081], [9.515, 9.741, 5.143], [1.709, 5.529, 9.78], [2.039, 4.202, 7.646], [7.746, 1.691, 7.943], [2.817, 9.468, 12.242], [6.371, 1.012, 7.486], [2.742, 1.194, 9.404], [0.568, 9.525, 5.703], [0.889, 2.572, 15.74], [5.422, 5.501, 9.384], [10.39, 5.318, 14.332], [9.56, 9.828, 8.117], [6.134, 9.157, 10.546], [1.297, 8.131, 5.206], [8.343, 6.399, 10.01], [4.152, 0.336, 9.694], [8.597, 4.931, 5.506], [0.894, 7.282, 17.977], [7.584, 2.196, 9.487], [5.173, 5.935, 12.182], [0.085, 3.268, 6.118], [9.368, 5.975, 13.252], [6.007, 7.003, 9.582], [8.351, 9.051, 7.362], [9.152, 0.88, 7.947], [5.559, 10.349, 6.739], [6.81, 6.14, 14.95], [9.43, 4.375, 15.263], [2.138, 6.81, 7.381], [1.603, 0.329, 10.243], [9.693, 9.34, 9.63], [1.142, 4.7, 13.513], [4.972, 4.919, 13.408], [9.245, 4.48, 8.089], [2.243, 1.184, 7.772], [7.773, 6.522, 7.457], [1.368, 7.047, 16.422], [9.346, 9.719, 11.144], [9.147, 3.828, 6.581], [1.614, 5.299, 5.323], [4.381, 1.793, 15.133], [8.038, 7.598, 5.12], [1.598, 0.23, 5.37], [6.657, 4.666, 8.716], [1.607, 3.85, 6.127], [4.051, 5.562, 8.639], [10.165, 6.702, 6.486], [6.602, 9.758, 5.599], [8.29, 2.325, 10.983], [1.216, 6.734, 6.046], [6.558, 6.823, 12.097], [8.302, 8.515, 11.59], [4.778, 9.324, 9.536], [2.69, 1.112, 6.202], [7.091, 7.602, 10.709], [0.132, 9.807, 12.116], [1.603, 0.011, 11.839], [3.629, 8.281, 10.067], [2.885, 7.974, 11.512], [8.066, 5.465, 8.637], [5.042, 4.965, 10.891], [1.766, 1.24, 12.874], [8.619, 6.443, 6.084], [5.19, 9.317, 7.971], [2.451, 5.576, 8.394], [8.099, 9.102, 5.75], [5.577, 3.913, 22.063], [4.107, 7.414, 23.45], [2.812, 2.167, 23.825], [1.73, 2.276, 20.198], [5.254, 9.163, 23.876], [3.324, 5.456, 19.513], [9.821, 9.53, 15.175], [8.107, 3.915, 21.873], [7.712, 3.262, 17.551], [6.694, 5.663, 22.354], [1.443, 2.167, 22.35], [3.643, 0.409, 15.587], [9.943, 0.93, 17.252], [3.348, 3.059, 15.088], [1.444, 9.165, 22.348], [2.202, 3.728, 16.634], [0.005, 2.163, 23.877], [6.124, 2.301, 18.136], [7.052, 9.339, 20.113], [2.812, 9.168, 23.823], [2.81, 5.67, 23.824], [4.107, 0.414, 23.453], [9.538, 2.86, 16.705], [6.695, 1.946, 20.13], [3.424, 3.521, 19.863], [5.626, 2.198, 16.091], [3.28, 2.844, 18.01], [9.5, 3.337, 11.045], [8.187, 0.605, 19.82], [2.857, 7.415, 21.866], [1.596, 9.166, 20.179], [5.252, 5.663, 23.875], [3.79, 7.797, 18.555], [8.061, 5.666, 23.829], [5.341, 3.932, 19.24], [8.361, 0.007, 16.079], [0.327, 3.916, 22.064], [9.702, 2.005, 19.782], [0.328, 7.416, 22.063], [0.005, 9.165, 23.876], [9.358, 7.415, 23.456], [5.209, 8.508, 16.509], [0.473, 3.874, 17.962], [5.083, 5.866, 18.535], [4.875, 0.095, 18.273], [2.168, 7.315, 19.624], [4.106, 3.913, 23.454], [8.107, 0.415, 21.871], [8.842, 5.267, 19.506], [8.063, 2.167, 23.83], [8.108, 7.414, 21.871], [3.577, 9.593, 17.2], [8.001, 8.693, 17.142], [6.694, 2.166, 22.355], [1.871, 0.028, 17.712], [6.587, 7.076, 18.874], [0.17, 6.652, 15.361], [2.857, 0.416, 21.867], [5.579, 0.416, 22.063], [9.36, 0.414, 23.454], [0.328, 0.415, 22.059], [1.442, 5.667, 22.35], [6.328, 9.046, 18.182], [5.254, 2.164, 23.88], [6.695, 9.165, 22.353], [0.773, 0.494, 19.27], [5.581, 7.414, 22.062], [9.357, 3.914, 23.457], [8.063, 9.168, 23.828], [10.227, 4.038, 19.848], [2.854, 3.916, 21.869], [0.004, 5.666, 23.878], [2.334, 5.726, 16.334], [8.942, 7.48, 19.406], [8.424, 1.878, 15.266], [8.569, 0.643, 11.289], [7.314, 0.529, 17.921], [1.008, 5.664, 20.297], [8.296, 7.7, 14.435], [7.043, 3.841, 14.531], [9.707, 9.794, 19.504], [1.13, 0.332, 15.241], [3.994, 7.068, 12.394], [10.495, 5.552, 11.152], [2.972, 3.242, 12.478], [7.188, 9.881, 14.438], [4.514, 6.712, 15.182], [4.844, 1.75, 13.571], [7.196, 2.524, 12.189], [2.302, 8.294, 15.924], [4.961, 5.228, 16.768], [6.383, 0.318, 12.575]]}, "structure_after_r2SCAN": {"cell_angstrom": [10.5, 10.5, 29.0], "elements": "O O O O O O O O O Si O O Si Si O Si Si Si O O O O O O O Si O O O O O Si O O O O O O O O O O Si Si Si O Si O O O Si O O O Si Si O O Si Si Si O Si O Si Si O O Si O Si Si O Hf O O O O O O O Hf Hf O O O Hf Hf O Hf O O O Hf Hf O Hf O O O Hf O O O O O O Hf O O O O Hf O O Hf O Hf Hf O O O O Hf O Hf O O O O O Hf O Hf Hf O Hf Hf O Hf O Hf O O O Pm O O O O Pm Pm O Pm O Pm Pm O Pm O O O O Pm", "tags": "10010001001010111010110111011000110111100011001000000010111011111011000022212112122111212112221111111212121121222111112212211211122222122122212211111111111111111111", "positions_angstrom": [[2.86, 2.538, 10.18], [7.977, 2.748, 6.747], [0.426, 9.484, 7.329], [1.292, 7.357, 11.497], [2.584, 2.646, 5.62], [4.185, 0.449, 6.081], [9.515, 9.741, 5.143], [1.757, 5.468, 9.806], [2.039, 4.202, 7.646], [7.746, 1.691, 7.943], [2.704, 9.435, 12.144], [6.371, 1.012, 7.486], [2.702, 1.174, 9.374], [0.568, 9.525, 5.703], [0.535, 2.396, 15.265], [5.433, 5.515, 9.338], [10.006, 5.206, 13.968], [9.56, 9.828, 8.117], [6.031, 9.166, 10.55], [1.297, 8.131, 5.206], [8.332, 6.384, 10.005], [4.099, 0.314, 9.697], [8.597, 4.931, 5.506], [0.556, 7.136, 17.55], [7.549, 2.211, 9.468], [5.049, 5.902, 12.096], [0.085, 3.268, 6.118], [9.077, 5.949, 12.877], [5.995, 7.033, 9.524], [8.351, 9.051, 7.362], [9.152, 0.88, 7.947], [5.559, 10.349, 6.739], [6.472, 6.05, 14.714], [9.033, 4.209, 14.816], [2.138, 6.81, 7.381], [1.529, 0.306, 10.148], [9.638, 9.346, 9.632], [0.823, 4.641, 13.201], [4.688, 4.834, 13.253], [9.245, 4.48, 8.089], [2.243, 1.184, 7.772], [7.773, 6.522, 7.457], [1.024, 6.92, 15.993], [9.25, 9.735, 11.137], [9.147, 3.828, 6.581], [1.614, 5.299, 5.323], [4.026, 1.664, 14.683], [8.038, 7.598, 5.12], [1.598, 0.23, 5.37], [6.657, 4.666, 8.716], [1.607, 3.85, 6.127], [4.051, 5.562, 8.639], [10.165, 6.702, 6.486], [6.602, 9.758, 5.599], [8.236, 2.374, 10.967], [1.216, 6.734, 6.046], [6.418, 6.842, 12.058], [8.206, 8.521, 11.551], [4.701, 9.303, 9.511], [2.69, 1.112, 6.202], [7.012, 7.622, 10.695], [0.051, 9.821, 12.08], [1.519, -0.005, 11.735], [3.542, 8.246, 9.987], [2.74, 7.948, 11.409], [8.066, 5.465, 8.637], [5.072, 4.943, 10.815], [1.628, 1.239, 12.746], [8.619, 6.443, 6.084], [5.19, 9.317, 7.971], [2.451, 5.576, 8.394], [8.099, 9.102, 5.75], [5.345, 3.656, 21.543], [3.876, 7.156, 22.93], [2.58, 1.91, 23.305], [1.461, 1.99, 19.705], [5.022, 8.906, 23.356], [3.06, 5.246, 19.056], [9.514, 9.328, 14.75], [7.875, 3.658, 21.353], [7.337, 3.114, 17.014], [6.462, 5.406, 21.834], [1.211, 1.909, 21.83], [3.267, 0.296, 15.144], [9.637, 0.735, 16.784], [3.025, 2.95, 14.666], [1.212, 8.908, 21.828], [1.808, 3.6, 16.153], [-0.227, 1.906, 23.357], [5.829, 2.064, 17.669], [6.802, 9.078, 19.608], [2.581, 8.911, 23.303], [2.579, 5.412, 23.304], [3.875, 0.156, 22.933], [9.21, 2.65, 16.22], [6.462, 1.72, 19.649], [3.086, 3.294, 19.333], [5.266, 2.027, 15.664], [2.863, 2.67, 17.489], [9.472, 3.355, 10.973], [7.929, 0.362, 19.308], [2.626, 7.158, 21.346], [1.37, 8.943, 19.681], [5.02, 5.406, 23.356], [3.512, 7.536, 18.02], [7.83, 5.409, 23.31], [5.004, 3.646, 18.766], [8.062, -0.194, 15.617], [0.095, 3.659, 21.544], [9.418, 1.779, 19.283], [0.096, 7.158, 21.543], [-0.226, 8.908, 23.356], [9.126, 7.158, 22.936], [4.891, 8.405, 15.999], [0.094, 3.725, 17.478], [4.808, 5.602, 18.08], [4.558, -0.101, 17.843], [1.898, 7.078, 19.116], [3.874, 3.655, 22.934], [7.876, 0.158, 21.351], [8.527, 5.116, 19.088], [7.832, 1.91, 23.311], [7.877, 7.157, 21.352], [3.272, 9.467, 16.702], [7.71, 8.456, 16.707], [6.463, 1.908, 21.836], [1.535, -0.168, 17.21], [6.288, 6.859, 18.361], [-0.238, 6.491, 15.044], [2.625, 0.158, 21.347], [5.347, 0.158, 21.544], [9.128, 0.156, 22.934], [0.097, 0.158, 21.54], [1.211, 5.409, 21.83], [5.999, 8.818, 17.692], [5.022, 1.907, 23.36], [6.463, 8.907, 21.833], [0.497, 0.249, 18.809], [5.349, 7.157, 21.542], [9.125, 3.657, 22.937], [7.831, 8.91, 23.308], [9.885, 3.857, 19.375], [2.623, 3.658, 21.349], [-0.227, 5.408, 23.358], [2.019, 5.617, 15.893], [8.554, 7.324, 18.848], [8.064, 1.674, 14.842], [8.472, 0.663, 11.273], [7.002, 0.303, 17.445], [0.758, 5.389, 19.785], [7.947, 7.548, 14.087], [6.644, 3.772, 14.415], [9.438, 9.534, 19.028], [0.789, 0.159, 14.883], [3.84, 7.017, 12.296], [10.403, 5.545, 10.988], [2.698, 3.242, 12.286], [6.862, 9.689, 14.058], [4.154, 6.561, 14.89], [4.544, 1.662, 13.146], [7.106, 2.592, 12.127], [1.961, 8.156, 15.472], [4.612, 4.958, 16.336], [6.248, 0.402, 12.327]]}, "notes_on_the_results": {"known_limit": "Where our DFT code holds a lanthanide's 4f shell in the core, it uses pslibrary's PAW files with an added f projector. That projector was set by agreement with VASP, so a repeat in VASP isn't wholly independent. "}, "run_times": ["melt and quench of 2 cells with the learned potential PET-MAD, 64 runs (164 atoms): 2,072 to 5,028 s each on 4 vCPUs (AMD EPYC, Intel Xeon).", "r²SCAN relaxation in our DFT code, 128 runs (164 atoms): 156 to 1,005 s each on 16 vCPUs (AMD EPYC, Intel Xeon).", "HSE06 single point in our DFT code, 4 runs (164 atoms): 430 to 716 s each on 16 vCPUs (AMD EPYC, Intel Xeon)."]}